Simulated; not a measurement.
{"formula": "Sr4SeS3", "space_group": "C2/m", "property": "point defect", "of": {"defect": "Se vacancy"}, "method": {"name": "r²SCAN+rVV10 supercell at one k-point, searched from several starting structures in PBEsol, corrected for its size, and set against HSE06's band edges", "program": "VASP 6.6.1, with our DFT code for the band edges and the permittivity, and pydefect 0.10.1 for the correction", "known_error": "Seven anion vacancies' levels were 0.6 eV from measured ones on average; formation energies were 0.5 eV off for Schottky and Frenkel pairs, nearly all in halides, and a like calculation of neutral oxygen vacancies was 0.8 eV off."}, "notes": ["Charges from +2 to 0 were calculated, in a supercell of 48 atoms whose images lie 11.4 Å apart. There, at one mean-value k-point, away from Γ, VASP relaxed six defect structures with PBEsol, and then, with r²SCAN+rVV10, the best at each charge that the defect held. A relaxation stops, often at its first step in the second functional, once it is predicted to gain under 4 meV more in the first or 8 meV in the second, and that gain is counted. One that runs out of steps may have up to 50 meV left. The size correction (after Kumagai and Oba) uses a static permittivity of 10.3.", "The remaining notes are on the crystal's structure and ground state.", "The gap in r²SCAN+rVV10 is typically 20 to 30% too narrow, by our tests."], "caution": "Some of these results are doubtful; see the notes after them.", "values": {"host_band_gap_eV": 3.27, "stable_charges": [2, 1, 0], "further_charges_may_be_stable": true, "transition_levels": [{"charges": "+2/+1", "above_valence_band_eV": 1.49, "below_conduction_band_eV": 1.79}, {"charges": "+1/0", "above_valence_band_eV": 2.76, "below_conduction_band_eV": 0.51}], "formation_energy_with_fermi_level_at_valence_band_top_eV": {"+2": -3.79, "+1": -2.3, "0": 0.46}, "formation_energy_with_fermi_level_in_mid_gap_eV": -0.67, "growth_for_these_energies": {"favours_the_defect": "most", "chemical_potentials_from_elements_at_0_K_eV": {"Se": -4.78}, "in_equilibrium_with": ["the phases into which the crystal would decompose, in its place", "elemental Sr", "solid SrSe from the Materials Project"]}, "opposite_growth": {"chemical_potentials_from_elements_at_0_K_eV": {"Se": 0.0}, "in_equilibrium_with": ["the phases into which the crystal would decompose, in its place", "elemental Se"], "adds_to_formation_energy_eV": 4.78}, "unpaired_electrons": {"+2": 0, "+1": 1, "0": 0}, "capture_of_a_carrier": {"charge_before": 2, "captures": "electron", "zero_phonon_line_eV": 1.79, "relaxation_energy_eV": 0.51, "mean_phonon_energy_meV": 22, "huang_rhys_factor": 23.4, "classical_barrier_to_nonradiative_capture_eV": 0.81, "emission_peak_if_radiative_eV": 1.28, "emission_width_at_300_K_eV": 0.39}}, "structure": {"cell": {"a": 14.241, "b": 4.293, "c": 7.44, "beta": 100.04}, "sites": [["Sr", "4i", 0.1255, 0, 0.3804], ["Sr", "4i", 0.3714, 0, 0.129], ["Se", "2a", 0, 0, 0], ["S", "2d", 0, 0.5, 0.5], ["S", "4i", 0.2514, 0, 0.7491]], "relaxed_in": "r²SCAN+rVV10", "starting_structure": "a calculated one from the Materials Project"}, "ground_state": {"method": "r²SCAN+rVV10", "program": "our DFT code", "energy_above_hull_meV_per_atom": 5, "magnetic_order": "none"}, "notes_on_the_results": {"notes": ["Aligned by the mean electrostatic potential, HSE06's valence-band top lies 0.37 eV below r²SCAN+rVV10's, and its conduction-band bottom 0.21 eV above r²SCAN+rVV10's, whose gap is 2.70 eV with the supercell's settings. Unless it is said below, a deep level stays put while those edges move, so its depth changes by that edge's shift.", "At a charge of +2, its 6 nearest Sr (at first 3.08 Å away) move about 0.2 Å outwards. At a charge of +1, with one unpaired electron and 67% of the atoms' spin on six Sr and two Se, its 6 nearest Sr (at first 3.08 Å away) move about 0.05 Å outwards. At a charge of 0, its 6 nearest Sr (at first 3.08 Å away) move about 0.05 Å inwards.", "These energies put the crystal 5 meV per atom above its competing phases of other formulas, which is within the functional's error, so it is taken as level with them, which narrows the chemical potentials' range or fixes them.", "At a charge of +2 the defect can capture an electron from the conduction-band bottom, which frees 1.79 eV. The atoms then move, by 3.3 amu^½ Å in mass-weighted distance, and give 0.51 eV to phonons, so the emission peaks at 1.28 eV. Of that relaxation, 0.23 eV is the correction for the cell's size, mostly for the ions' polarisation beyond it. The motion and its forces are only those within the cell. By the forces that set off that motion, the phonons' mean energy is 22 meV, and so the Huang–Rhys factor is 23. That makes the band 0.25 eV wide at half its height in the cold, and 0.39 eV at 300 K. The two states' parabolas cross 0.81 eV up, which is the classical barrier to capture without light. Any error in HSE06's gap passes into these energies. Stiff modes rule the phonons' mean energy, so the Huang–Rhys factor is a lower bound. In our tests in GaN, this method's emission peaks were 0.15 to 0.9 eV too low.", "No run was made at a negative charge, since the search stops where PBEsol shows no level of the defect's own for more electrons, so such a state isn't ruled out.", "With the Fermi level less than 2.30 eV above the valence-band top its energy is below zero, so it would form until it had pushed the Fermi level back.", "HSE06 often makes so wide a gap too narrow, by a few tenths of an eV or, in the widest, by over 2 eV, so levels may lie further from one edge or both than is given, and one just inside the true gap may be missed. The edges' error also passes into the formation energies of charged states, and of those with a shallow or localised carrier."]}, "run_times": {"this_property": ["Our DFT code, r²SCAN single point, 2 runs (8 atoms): 8 s (48 k-points) and 12 s (200 k-points) on 4 vCPUs (AMD EPYC).", "Our DFT code, r²SCAN single point with band energies, 3 runs (8 atoms, 48 k-points): from 8 s (bands at 15 k-points) to 19 s (bands at 97 k-points) on 4 vCPUs (AMD EPYC), summing to 37 s.", "Our DFT code, HSE06 single point (8 atoms, 48 k-points): 23 s on 16 vCPUs (AMD EPYC).", "Our DFT code, r²SCAN single point with band energies (8 atoms, 80 k-points, bands at 4 k-points): 8 s on 4 vCPUs (AMD EPYC 9R45).", "Our DFT code, r²SCAN DFPT Γ-point phonons, permittivity and Born charges with their ground state (8 atoms, 48 k-points, further k-points of its own for the field's response): 2.2 min on 4 vCPUs (Intel Xeon Platinum 8488C).", "pydefect, finite-size charge corrections, 8 runs: 2 to 4 s each on 4 vCPUs, summing to 24 s.", "Its runs, timed or not, include those on the perfect crystal, and any on an element, but not those behind its hull of competing phases."]}}